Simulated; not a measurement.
{"film": "amorphous In–Ga–Zn oxide (In:Ga:Zn = 2:1:3)", "defect": "an oxygen vacancy", "method": "Plane-wave PAW DFT in VASP 6.6.1, with the potentials In_d, Ga_d_GW, Zn, O and H, at 450 eV, in a periodic amorphous cell of about 72 metal atoms, made self-consistent at the one k-point (¼, ¼, ¼). Each run begins with a rough one in PBEsol, which in a charged cell gives a BRMIX warning, as it starts from neutral atoms. Every run is a single point at a structure that r²SCAN relaxed in our DFT code, in a cell that a learned potential had quenched. A defect's structure is a minimum from a search about one site. It needn't be the lowest there, nor its charge the stable one. The cell has one defect for about 100 O, and a uniform background cancels any charge. Its O are matched to the perfect film's by the least movement, which also names any vacant site, and a distance from the defect is from the nearest of that site and its H. r²SCAN and LAK are meta-GGAs, and HSE06 is a screened hybrid. A shift is a core electron's binding energy, as XPS sees it, less its element's mean in the perfect cell. An initial-state shift has no hole, and is that of the depth of r²SCAN's 1s level, for the metals too. A shift with the hole comes from the cost in total energy of taking an electron from one atom's O 1s, In 3d, Ga 2p or Zn 2p shell and out of the cell, while the valence electrons relax, without spin, and the atoms and the other core electrons are held. That cost less the 1s level's depth is set against its mean over eight O, or two atoms of that metal, drawn at random from the perfect cell, and the difference is added to the initial-state shift. A defect's cell is aligned with the perfect one on the levels of the half of the atoms that lie furthest from the defect. The atoms described are any hydroxyl's O, the nearest metal to any H on metal and, where electrons are trapped, the nearby metal or pair of metals whose spheres gain most s electrons in r²SCAN. Beside an H, those must also match the metals that hold the electrons in our DFT code. If that leaves no O or no metal, the most changed one is added, which is that within 4 Å whose 1s level the defect moves most, up or down. In, Ga and Zn count as bonded to O within 2.65, 2.35 and 2.5 Å, and to H within 2.45, 2.2 and 2.25, and H to O within 1.3.", "film's_making": "The film is modelled by 7 cubic, periodic and stoichiometric cells of 162 atoms, with no surface and no hydrogen of their own. A learned potential cooled each from a melt, at 10 K/ps from 1,900 to 700 K, at no pressure. 3 more of this film's cells were dropped for beginning to crystallise. r²SCAN relaxed the cells to zero pressure, though a cube keeps a shear stress of about 1 GPa, and aged them: it put a vacancy (neutral, and +2) or a proton at each O, or a hydride beside each metal atom, relaxed, undid that and relaxed again, and kept any form that was over 0.04 eV lower with no O–O or metal–metal bond. A wider search can still find lower ones. A sputtered or ALD film isn't made so, and its structure may differ.", "known_errors": "An initial-state shift can have the wrong sign beside a defect: in our first 450 or so defects, r²SCAN's hole added 0.4 to 1.0 eV at a hydroxyl, and took 0.3 to 1.0 eV from a metal with trapped electrons, 0.2 ± 0.1 from a hydride's metal and 0.1 ± 0.2 from an O beside a vacancy. Beside a charged defect that was alone, with no free carriers, the shifts would be roughly 0.2 eV higher for each positive charge and lower for each negative one, which can be 100% of them, and that isn't added. The few drawn atoms leave the zero of the shifts with a hole unsure by about 0.04 eV, or 8% of a shift of 0.5 eV. In five defects' cells, a cutoff of 600 eV or four k-points moved r²SCAN's shifts by at most 0.01 eV, or 2% of their mean size. Between gases, such shifts were within about 5% of those of PySCF with all electrons, though each metal had only two or three gases. No larger cell was tried, and no second code has repeated a film.", "lab_check": "Against hydroxyls' measured O 1s shifts in eight crystalline hydroxides and oxyhydroxides, r²SCAN's were 14% (0.16 eV) off on average, mostly too small, which passes our bar of 25%. LAK's and HSE06's were 12% off. In amorphous InGaZnO₄, ZnGa₂O₄ and ZnAl₂O₄, seven separations of O 1s from a metal's line, less the same in that metal's own oxide, were 92% (0.23 eV) off in r²SCAN, which misses that bar, though the sources themselves scatter by 0.1 to 0.3 eV. The shifts of metal–metal bonds in GaSe and InSe had the right sign and were 33% too small, but are too few for a test. No shift at a vacancy or a hydride was checked.", "series": "XPS shifts: oxygen vacancies in amorphous In–Ga–Zn oxide (In:Ga:Zn = 2:1:3)", "cell": {"name": "cell 3, site 121", "atoms_with_no_defect": "In24 Ga12 Zn36 O90", "side_Å": 12.69, "film's_density_g/cm³": 6.06}, "charge": "0", "metals_about_the_vacant_site_in_the_perfect_film": "In2Zn2", "atoms_within_4_Å_of_the_defect_or_described_below,_by_their_numbers_in_this_cell,_xyz_in_Å": "the vacant site: 0.00 0.00 0.00; In 22: -1.09 0.57 1.04; Zn 58: -0.50 -1.69 -0.19; In 5: 2.24 -0.45 0.32; Zn 41: 0.68 1.21 -2.04; O 123: 1.89 -0.33 -1.87; O 122: 1.31 -2.39 0.43; O 119: 0.90 2.66 -0.75; O 151: -3.15 0.39 -0.12; O 125: -2.26 -2.22 0.45; O 81: -0.99 -0.02 3.05; O 121: -0.03 -2.67 -1.78; O 124: -1.28 2.61 1.54; O 85: 1.74 2.14 1.89; O 89: 2.25 -0.57 2.44; Zn 69: -2.57 1.14 -1.96; O 143: -0.92 1.23 -3.06; Zn 42: 1.27 -1.72 -3.02; Ga 29: -3.39 -1.38 -0.73; O 118: -2.57 -1.36 -2.39; O 108: 3.60 1.11 -0.45; In 3: -0.89 3.85 -0.24", "atoms": [{"line": "O 1s of atom 151", "is": "the most changed O within 4 Å", "neighbours_(and_how_many_O_each_metal_has)": "Ga at 1.89 Å (4 O), Zn at 1.96 Å (4 O), Zn at 2.07 Å (4 O), In at 2.38 Å (3 O)", "from_the_defect_Å": 3.18, "in_the_perfect_film": "Ga at 1.91 Å (4 O), Zn at 2.00 Å (4 O), Zn at 2.11 Å (4 O), In at 2.17 Å (4 O)", "moved_from_there_Å": 0.04, "initial-state_shift_in_r²SCAN_eV": 0.2, "of_which_the_change_from_the_perfect_film_eV": -0.47, "shift_with_the_hole_eV": {"r²SCAN": 0.0, "LAK": -0.01, "HSE06": -0.04}}, {"line": "In 3d of atom 22", "is": "a metal with a share of the trapped electrons", "neighbours": "O at 2.10, 2.10 and 2.38 Å; nearest metal Zn at 2.64 Å", "from_the_defect_Å": 1.61, "in_the_perfect_film": "O at 2.04, 2.07, 2.07 and 2.17 Å; nearest metal Zn at 3.10 Å", "moved_from_there_Å": 0.48, "s_electrons_gained_in_r²SCAN": 0.15, "initial-state_shift_in_r²SCAN_eV": 0.34, "of_which_the_change_from_the_perfect_film_eV": 0.07, "shift_with_the_hole_eV": {"r²SCAN": -0.27, "LAK": -0.29, "HSE06": -0.28}}], "other_atoms_within_4_Å": {"columns": "the atom (and its neighbours), its distance from the defect in Å, its initial-state shift in r²SCAN, and the change in that from the perfect film, in eV", "rows": ["Zn 58 (3 O, was 4 O) 1.77 0.65 0.73", "In 5 (5 O, was 6 O) 2.30 0.37 0.40", "Zn 41 (4 O) 2.47 0.31 0.45", "O 123 (In2Zn2) 2.68 0.51 0.45", "O 122 (In2GaZn) 2.76 0.17 0.18", "O 119 (In2GaZn) 2.90 -0.06 0.10", "O 125 (GaZn2) 3.19 -0.05 -0.44", "O 81 (In3) 3.21 -0.46 -0.27", "O 121 (InZn3) 3.21 -0.34 0.07", "O 124 (In2Zn2) 3.29 -0.09 -0.09", "O 85 (InGaZn) 3.34 0.00 0.09", "O 89 (In2Zn) 3.36 -0.45 0.09", "Zn 69 (4 O) 3.42 -0.22 -0.16", "O 143 (InZn3) 3.43 0.22 0.07", "Zn 42 (4 O) 3.70 -0.27 0.10", "Ga 29 (4 O) 3.73 -0.05 -0.27", "O 118 (Ga2Zn) 3.76 -0.38 -0.13", "O 108 (In3Zn) 3.80 0.12 0.17", "In 3 (6 O) 3.96 -0.11 -0.03"]}, "initial-state_shifts_in_r²SCAN_of_the_cell's_89_O": {"mean_change_from_the_perfect_film_of_the_13_within_4_Å_eV": -0.01, "greatest_eV": {"here": 0.75, "at_the_same_sites_in_the_perfect_film": 0.71}, "number_over_+0.8_eV": {"here": 0, "at_the_same_sites_in_the_perfect_film": 0}}, "mean_seconds_for_one_hole_on_16_vCPUs,_with_the_last_two_starting_from_r²SCAN's_orbitals": {"the start in PBEsol": 222, "r²SCAN": 338, "LAK": 462, "HSE06": 2218}, "run_times": ["r²SCAN ground state, with core levels and field gradients, in VASP, 2 runs (161 to 162 atoms): 483 to 637 s each on 16 vCPUs (Intel Xeon).", "single points with a core hole in r²SCAN, then LAK, then HSE06, in VASP, 2 runs (161 atoms): 3,186 to 3,296 s each on 16 vCPUs (AMD EPYC).", "LAK ground state, with core levels and field gradients, in VASP (161 atoms): 813 s on 16 vCPUs (Intel Xeon).", "HSE06 ground state, with core levels and field gradients, in VASP (161 atoms): 2,909 s on 16 vCPUs (AMD EPYC)."]}